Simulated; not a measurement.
{"formula": "CsAgYBr5", "space_group": "C2/c", "property": "electric field gradients and quadrupole couplings", "method": {"name": "r²SCAN+rVV10", "program": "dft", "known_error": "In our tests on 74 crystals, 83 quadrupole couplings of various elements lay typically 10% from the measured ones, and within 25% four times in five, though small ones can be far off."}, "notes": ["The gradients are for atoms at rest. Vzz is the tensor's principal value of largest size. A coupling is the size of eQVzz/h, for the isotope's tabulated quadrupole moment Q (Stone, IAEA, INDC(NDS)-0833, 2021). A site's number counts its element's sites in the structure's order.", "The remaining notes are on the crystal's structure and ground state.", "r²SCAN+rVV10 puts Cu's and Ag's filled d levels too high, so such a compound's gap is typically 1 to 2 eV too narrow, and can close."], "caution": "Some of these results are doubtful; see the notes after them.", "structure": {"cell": {"a": 9.064, "b": 12.689, "c": 10.452, "beta": 107.49}, "sites": [["Cs", "4e", 0, 0.3564, 0.25], ["Ag", "4e", 0, 0.6757, 0.25], ["Y", "4a", 0, 0, 0], ["Br", "4e", 0, 0.0757, 0.25], ["Br", "8f", 0.1078, 0.1993, 0.591], ["Br", "8f", 0.196, 0.4294, 0.9589]], "relaxed_in": "r²SCAN+rVV10", "starting_structure": "a calculated one from the Alexandria database"}, "values": {"sites": {"Cs": {"Vzz_1e21_V_per_m2": 5.45, "asymmetry": 0.99, "isotope": "133Cs", "quadrupole_coupling_size_MHz": 0.452, "highest_NQR_line_MHz": 0.087}, "Ag": {"Vzz_1e21_V_per_m2": -3.72, "asymmetry": 0.7}, "Y": {"Vzz_1e21_V_per_m2": 2.67, "asymmetry": 0.75}, "Br1": {"Vzz_1e21_V_per_m2": 13.0, "asymmetry": 0.37, "Vzz_axis": "along c", "isotope": "79Br", "quadrupole_coupling_size_MHz": 96.7, "highest_NQR_line_MHz": 49.4}, "Br2": {"Vzz_1e21_V_per_m2": 14.0, "asymmetry": 0.3, "Vzz_axis": "at 24° to its shortest bond (to Ag)", "isotope": "79Br", "quadrupole_coupling_size_MHz": 105, "highest_NQR_line_MHz": 53.2}, "Br3": {"Vzz_1e21_V_per_m2": 15.0, "asymmetry": 0.59, "Vzz_axis": "at 17° to its shortest bond (to Ag)", "isotope": "79Br", "quadrupole_coupling_size_MHz": 112, "highest_NQR_line_MHz": 59.1}}}, "ground_state": {"method": "r²SCAN+rVV10", "program": "dft", "energy_above_hull_meV_per_atom": 56, "magnetic_order": "none"}, "notes_on_the_results": {"notes": ["By Löwdin's projections, Br1's p orbital along the axis of Vzz holds 1.72 electrons, and the two across it 1.84 each on average; Br2's p orbital along the axis of Vzz holds 1.76 electrons, and the two across it 1.85 each on average; Br3's p orbital along the axis of Vzz holds 1.76 electrons, and the two across it 1.86 each on average. These counts move charge from anions to cations, so they compare only between sites with like neighbours, and to about 0.03 electron. In our tests an imbalance of under 0.2 electron followed the gradient poorly.", "Where the asymmetry is near 1, Vzz's sign and axis say little."]}, "run_times": {"this_property": ["r²SCAN+rVV10 single point with electric field gradients (16 atoms, 84 k-points): 10 s on 16 vCPUs (AMD EPYC).", "r²SCAN+rVV10 single point (16 atoms, 84 k-points): 23 s on 16 vCPUs (Intel Xeon).", "Together these used 8.8 vCPU-minutes."]}}